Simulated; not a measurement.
{"formula": "RbMnBi", "space_group": "P4/nmm", "property": "relaxed structure and formation energy", "method": {"name": "r²SCAN+rVV10", "program": "dft"}, "notes": ["A learned potential took the relaxation's first steps, and DFT finished it. No distortion of lower symmetry was looked for, except any that an order of spins or orbitals brings, so the crystal may be unstable against one.", "The values with spin–orbit coupling rest on a further run, with no atom moved and the spins started along c. All the others leave it out. In our tests on four compounds of Pb, formation energies lay 0.12 eV per atom below measured enthalpies on average without the coupling, and 0.03 below with it.", "The hull is built from a list of measured and predicted phases of these elements, in the same method. Most of those were relaxed by a learned potential and then loosely by DFT, which in a few left the potential's cell as it was.", "In our tests the cohesive energies of 22 transition metals missed by 0.4 eV per atom on average, and a compound carries its elements' errors in proportion.", "Without spin–orbit coupling, which lowers free atoms of Tl, Pb, Bi and Po, the cohesive energy is too high.", "Its gap is called direct or indirect in the zone of the magnetic cell, which is twice as large as the crystal's primitive cell and folds its bands.", "Its two gaps alone don't show whether spin–orbit coupling has inverted the bands.", "Without spin–orbit coupling, the gap in r²SCAN+rVV10 of a compound of Pb, Bi or Po can be far wider than the real one, as it is in PbTe and Bi₂Te₃.", "With spin–orbit coupling a gap in r²SCAN+rVV10 is usually too narrow, unless the bands are inverted, so it needn't be nearer the real one than the gap without.", "r²SCAN+rVV10 can choose the wrong magnetic order, or give one to a crystal that really has none."], "structure": {"origin_choice": 2, "cell": {"a": 4.796, "c": 8.574}, "sites": [["Rb", "2c", 0.25, 0.25, 0.349], ["Mn", "2a", 0.75, 0.25, 0], ["Bi", "2c", 0.25, 0.25, 0.8129]], "relaxed_in": "r²SCAN+rVV10", "before_relaxation": {"source": "a calculated one from the Materials Project", "space_group": "P4/nmm", "origin_choice": 2, "cell": {"a": 4.871, "c": 8.832}, "sites": [["Rb", "2c", 0.25, 0.25, 0.3428], ["Mn", "2a", 0.75, 0.25, 0], ["Bi", "2c", 0.25, 0.25, 0.8188]]}}, "values": {"formation_energy_eV_per_atom": -0.378, "energy_above_hull_meV_per_atom": 0, "cohesive_energy_eV_per_atom": 2.66, "band_gap_eV": 0.83, "gap_is_direct": true, "least_direct_gap_eV": 0.83, "density_g_per_cm3": 5.88, "volume_Å3_per_atom": 32.87, "magnetic_order": "antiferromagnetic", "kind_of_order_is_decided_in_this_method": true, "net_moment_μB_per_formula_unit": 0.0, "formation_energy_with_spin_orbit_eV_per_atom": -0.356, "band_gap_with_spin_orbit_eV": 0.53, "dimensions_of_bonding": 3, "is_polar": false, "nearest_neighbours_Å": {"Mn–Bi": 2.88, "Rb–Bi": 3.66}, "neighbours": {"Rb": "5 Bi (4 at 3.66 and 1 at 3.98 Å), 4 Mn at 3.83 Å and 4 Rb at 4.27 Å [1 more Bi at 4.60 Å]", "Mn": "4 Bi at 2.88 Å, 4 Mn at 3.39 Å and 4 Rb at 3.83 Å", "Bi": "4 Mn at 2.88 Å and 5 Rb (4 at 3.66 and 1 at 3.98 Å) [1 more Rb at 4.60 Å]"}, "lowest_mixture_of_other_formulas": [{"formula": "RbBi", "space_group": "P2_1/c", "share_of_atoms": 0.667, "formation_energy_eV_per_atom": -0.483, "structure_is_from": "the Materials Project"}, {"formula": "Mn", "share_of_atoms": 0.333}], "energy_above_that_mixture_meV_per_atom": -56}, "measured": ["The measured magnetic order is antiferromagnetic, in a pattern that doubles the cell along c, by neutron diffraction (Schucht et al., Zeitschrift für anorganische und allgemeine Chemie, 1999).", "The measured ordered moment of its Mn atoms is 4.24 μB, at 4.2 K, by neutron diffraction, on a powder (Schucht et al., Zeitschrift für anorganische und allgemeine Chemie, 1999).", "The measured direction of the moments is along c, at 4.2 K, by neutron diffraction, on a powder (Schucht et al., Zeitschrift für anorganische und allgemeine Chemie, 1999).", "A real order can be non-collinear, or repeat over a longer distance than any of the few arrangements that are calculated.", "An ordered moment that is measured by neutrons includes the orbital part, and in an antiferromagnet is lowered by zero-point fluctuations of the spins, while a calculated one is the spin within a sphere."], "notes_on_the_results": {"notes": ["The formation energy is relative to bcc Rb, antiferromagnetic δ-Mn (lower in r²SCAN+rVV10 than its usual form) and rhombohedral Bi."], "on_the_method": {"known_error": "On compounds with a large volume per atom in our tests, it missed measured formation enthalpies by 0.06 eV per atom and volumes by 1.7% on average. Its competing phases and elements may have used any of our builds. Put on one zero, their energies agreed within 0.13 meV per atom in nine of ten, but about one magnetic run in fifty ended in another state."}}, "run_times": {"relaxation_and_ground_state": ["r²SCAN+rVV10 single point, 5 runs (6 atoms, spin-polarised): from 10 s (75 k-points) to 25 s (392 k-points) on 4 vCPUs (AMD EPYC), summing to 81 s.", "r²SCAN+rVV10 single point, 7 runs (12 atoms, spin-polarised): from 8 s to 11 s (both of those: 108 k-points, light settings) on 16 vCPUs (AMD EPYC), summing to 66 s.", "r²SCAN+rVV10 relaxation, 2 runs (spin-polarised): 12 s (12 atoms, 50 k-points, 5 steps) and 13 s (6 atoms, 192 k-points, 6 steps) on 16 vCPUs (AMD EPYC).", "r²SCAN+rVV10 single point with band energies, 7 runs (12 atoms, spin-polarised): from 9 s (32 k-points, bands at 11 k-points) to 18 s (128 k-points, bands at 44 k-points) on 16 vCPUs (AMD EPYC), summing to 84 s.", "r²SCAN+rVV10+SOC single point with band energies, 2 runs (12 atoms, 32 k-points): 19 s (bands at 11 k-points) and 20 s (with a search for the band edges over many further k-points) on 16 vCPUs (AMD EPYC).", "Together these used 62 vCPU-minutes."]}}